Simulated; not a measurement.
{"formula": "CaZrZn2", "space_group": "P4/mmm", "property": "optical response and colour of a metal", "method": {"name": "r²SCAN", "program": "dft", "known_error": "In our tests on 21 metals, its reflectance near 633 nm missed the measured one by 4 percentage points in the median, but by 19 to 28 in copper, TiN and AuAl₂, and in an earlier test by 38 in VN."}, "notes": ["The spectrum is that of independent particles, without local fields or spin–orbit coupling. The free electrons' damping isn't calculated, but taken as 0.1 eV. The transitions between bands are smeared by 0.1 eV, and their lifetimes, which would smooth peaks and dips, are left out.", "A reflectance is a flat surface's at normal incidence, and the colour is that of its mirror reflection in daylight. They and ε are means over polarisations. The film is free-standing and has that mean ε, and the sunlight is AM1.5G. The sphere is far smaller than the wavelength, and a value for a range is a mean over photon energy.", "The lowest plasmon is taken as the first energy at which ε₁ rises through zero with an ε₂ under 2, or under 5 if that zero is sharp. The strongest peak of energy loss can lie far higher. Over 8 eV ε₁ often grazes zero, so the plasmon can be many eV wide, and another zero could have counted. Its energy hasn't been tested against measurement."], "values": {"unscreened_plasma_energy_of_free_electrons_eV": 3.69, "least_unscreened_plasma_energy_over_polarisations_eV": 2.33, "polarisation_of_plasmon_and_onset": "across c", "lowest_plasmon_eV": 13.24, "interband_onset_eV": null, "reflectance_percent": {"450 nm": 51, "550 nm": 54, "633 nm": 53, "650 nm": 52}, "permittivity_at_633_nm": {"ε1": 2.6, "ε2": 22}, "interband_ε2": {"0.5 eV": 18, "0.75 eV": 27, "1 eV": 25, "1.25 eV": 19, "1.5 eV": 21, "2 eV": 22, "3 eV": 11, "5 eV": 5.3}, "colour_CIELAB": {"L*": 78, "a*": 0, "b*": 3, "C*": 3}, "sunlight_absorbed_by_an_opaque_piece_percent": 47, "daylight_through_a_10_nm_film_percent": 25, "width_of_hyperbolic_range_eV": 0.05, "absorption_of_a_small_sphere_in_water_um2_per_um3": {"400 to 700 nm": 18, "700 to 1350 nm": 5.7}, "mean_interband_ε2_from_800_to_2500_nm": 23}, "structure": {"cell": {"a": 3.458, "c": 6.994}, "sites": [["Ca", "1a", 0, 0, 0], ["Zr", "1b", 0, 0, 0.5], ["Zn", "2h", 0.5, 0.5, 0.2879]], "relaxed_in": "r²SCAN", "starting_structure": "a calculated one from the Alexandria database"}, "ground_state": {"method": "r²SCAN", "program": "dft", "energy_above_hull_meV_per_atom": 50, "magnetic_order": "none"}, "notes_on_the_results": {"notes": ["The free electrons' plasma energy is 3.69 eV (4.2 across c and 2.3 along c). The plasmon is given for light polarised across c, where the crystal conducts best. That polarisation's ε₁ first rises through zero at 0.97 eV, but with an ε₂ of 25 that is too damped to count as a plasmon. The lowest zero that is sharp, or has little loss, is the plasmon at 13.24 eV.", "Up to 8 eV, the mean ε₂ of the transitions between bands has local peaks of 26 at 0.8 eV and 6.2 at 6.9 eV. For light polarised across c, the ε₂ of the transitions between bands is already over 1 at 0.3 eV, the lowest energy that is looked at, so no onset is given. A clear window, in which it stays under 1 just above the plasmon, is looked for only where the plasmon lies under 5 eV.", "The absorption of a small sphere of it in water has no strong, clear peak between 0.5 and 5 eV, but rises to 82 μm² per μm³ by 5 eV. The sphere's plasmon needs ε₁ near −3.5 and a small ε₂.", "From 0.44 eV to 0.49 eV the crystal is hyperbolic: ε₁ is negative for one polarisation and positive for another, and in both larger in size than ε₂. The loss matters least at 0.45 eV, where ε is −47 + 39i across c and 15 + 13i along c. Its lower end is set by the positive ε₁, and just beyond it ε is 13 + 13i along c. Its upper end is set by the negative ε₁, and just beyond it ε is −34 + 35i across c."]}, "run_times": {"this_property": ["r²SCAN single point with independent-particle optics (4 atoms, 810 k-points, 405-point k-mesh for the optics, 59 bands, k·p interpolation between the k-points): 29 s on 4 vCPUs (AMD EPYC)."]}}